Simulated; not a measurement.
{"formula": "Cs4U3S10", "space_group": "Cmcm", "property": "orbital make-up of the electronic states", "method": {"name": "r²SCAN+rVV10, with Löwdin's projections of the states", "program": "our DFT code", "known_error": "In our tests on 61 crystals, our DFT code and VASP agreed within 0.05 eV on a centre and 1 point on a share nine times in ten, but another choice of orbitals often changes a share by 10 to 60% of itself, and typically moves a centre by 0.1 eV, or by 0.3 for an early metal's d and 0.7 for a metal's p."}, "notes": ["Our DFT code projects the states on free atoms' orbitals, made orthogonal by Löwdin's method, and our own script averages over energy, so counts and shares are approximate.", "A shell's centre is the mean energy of the middle 80% of its filled states, over all its element's atoms, and its marks are the means around their 10% and 90% points. Its count includes its share of the bonds, so a formally empty shell has one too.", "Energies are from the valence-band top, and states are counted down to −12 eV, or −17 for Cs 5p, U 6d and S 3p. A shell may have gaps between its marks, so its centre is a mean and needn't be a level. Weight in a distant band can pull a mark far out, and the centre too.", "In reality the 5f states of U are much changed by spin–orbit coupling and by correlation, which are left out, so their figures are only a rough guide.", "The shares of the highest filled and the lowest empty state are means over any states that are degenerate with them. Those within 0.3 eV can differ, since a flatter band nearby can outweigh that state.", "The rest of the states lies in shells that aren't named, such as most elements' outer s, or in no orbital, as between the atoms. Most metals' empty p shells aren't projected on, so their neighbours' counts and shares take in part of that weight.", "The empty d shell of Cs isn't projected on, so the other atoms' shares take in part of that weight.", "The d shell of U is wide enough to take in part of the neighbours' states, so its weight in the filled states can be too high.", "These states are calculated without spin–orbit coupling, which would split Cs 5p.", "The remaining notes are on the crystal's structure and ground state.", "A partly filled 5f shell has several states in r²SCAN, and a calculation can end in one that is up to 0.1 eV per atom above the lowest, with another gap and another ranking of the magnetic orders. An order of the 5f electrons can distort a crystal far more here than it really does: in our tests it strained a cubic one by 3.5%.", "The ground state's moments on uranium are the spins alone, without the orbital moments that spin–orbit coupling brings. The real moments on uranium, and their order, may be quite different, or they may vanish.", "r²SCAN puts the filled 5f levels of uranium too high and the empty ones too low, so the real gap may be much wider than r²SCAN's.", "r²SCAN+rVV10 can choose the wrong magnetic order, or give one to a crystal that really has none."], "values": {"filled_shells": {"Cs 5p": {"electrons_per_atom": 6.0, "centre_eV": -7.36, "lower_mark_eV": -7.6, "upper_mark_eV": -6.9}, "U 6d": {"electrons_per_atom": 2.8, "centre_eV": null, "lower_mark_eV": null, "upper_mark_eV": -1.8}, "U 5f": {"electrons_per_atom": 2.8, "centre_eV": -1.17, "lower_mark_eV": -2.3, "upper_mark_eV": -0.1}, "S 3p": {"electrons_per_atom": 4.5, "centre_eV": -1.84, "lower_mark_eV": -3.3, "upper_mark_eV": -0.7}}, "shares_within_0.3_eV_of_the_valence_band_top_percent": {"U 5f": 57, "S 3p": 42, "the rest": 1}, "shares_within_0.3_eV_of_the_conduction_band_bottom_percent": {"U 5f": 91, "S 3p": 5, "U 6d": 2, "the rest": 2}, "shares_of_the_highest_filled_state_percent": {"S 3p": 99, "the rest": 1}, "shares_of_the_lowest_empty_state_percent": {"U 5f": 100}}, "structure": {"cell": {"a": 7.376, "b": 37.985, "c": 7.376}, "sites": [["Cs", "4c", 0, 0.0459, 0.25], ["Cs", "4c", 0, 0.1818, 0.25], ["Cs", "4c", 0, 0.3182, 0.25], ["Cs", "4c", 0, 0.4541, 0.25], ["U", "4c", 0, 0.6121, 0.25], ["U", "4c", 0, 0.75, 0.25], ["U", "4c", 0, 0.8874, 0.25], ["S", "4c", 0, 0.5472, 0.25], ["S", "4c", 0, 0.6815, 0.25], ["S", "4c", 0, 0.8191, 0.25], ["S", "4c", 0, 0.9516, 0.25], ["S", "8d", 0.25, 0.25, 0], ["S", "16h", 0.246, 0.1137, 0.5039]], "relaxed_in": "r²SCAN+rVV10", "starting_structure": "a calculated one from the Alexandria database"}, "ground_state": {"method": "r²SCAN+rVV10", "program": "our DFT code", "energy_above_hull_meV_per_atom": null, "magnetic_order": "antiferromagnetic"}, "notes_on_the_results": {"notes": ["Part of U 6d lies far down, among the s bands, which pull its lower mark down to −11.9 eV, and can pull its centre too, which comes out at −4.47 eV, so neither is given as a value.", "The highest energy at which Cs 5p holds most of the states is −7.11 eV, and the next band begins 3.05 eV above that.", "The remaining notes are on the crystal's structure and ground state.", "The crystal's structure is within 0.1 Å of space group I4/mmm.", "The crystal's relaxation began in space group I4/mmm with 17 atoms in the primitive cell, and didn't keep that symmetry.", "The f electrons can settle in several states here, and a plain start needn't reach the lowest. So after a first relaxation and search of the magnetic orders, our DFT code searched for it, on coarse settings and with no symmetry imposed. The r²SCAN+rVV10 structure and order were then found again, starting from that search's orbitals. A lower state may still exist, as in a larger cell. The crystal isn't compared with competing phases, since their orbitals weren't searched in that way. The ground state wasn't run with spin–orbit coupling, since such a run can't be started from chosen orbitals here."]}, "run_times": {"this_property": ["Our DFT code, r²SCAN+rVV10 single point with density of states (34 atoms, 4×4×4 k-mesh, 8×8×8 k-mesh for the density of states, spin-polarised): 23 min on 16 vCPUs (Intel Xeon)."]}}